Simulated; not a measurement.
{"formula": "Zn2GaO2N", "space_group": "Cmc2_1", "property": "point defect", "of": {"defect": "Si on Ga's site"}, "method": {"name": "HSE06 supercell at one k-point, with the atoms held where r²SCAN left them after a search in PBEsol, and corrected for its size", "program": "VASP 6.6.1, with our DFT code for the band gap and the permittivities, and pydefect 0.10.1 for the correction", "known_error": "Twenty donors' levels were 0.13 eV from measured ones on average, but the eight deeper than 0.1 eV were 0.3 off and the worst 1.2."}, "notes": ["Charges from +1 to −1 were calculated, in a supercell of 72 atoms whose images lie 9.6 Å apart. There, at one mean-value k-point, away from Γ, VASP relaxed eleven defect structures with PBEsol, and then, with r²SCAN, the best at each charge that the defect held. A relaxation stops, often at its first step in the second functional, once it is predicted to gain under 4 meV more in the first or 8 meV in the second, and that gain is counted. One that runs out of steps may have up to 50 meV left. The size correction (after Kumagai and Oba) uses a static permittivity of 9.2 to 10.6 by axis.", "Only the nearest neighbours are listed, so longer bonds may be left out.", "The remaining notes are on the crystal's structure and ground state.", "The gap of an oxide of Zn, Cd, In or tetravalent Sn in r²SCAN is often half the real one."], "caution": "Some of these results are doubtful; see the notes after them.", "structure": {"cell": {"a": 9.607, "b": 5.59, "c": 5.229}, "sites": [["Zn", "8b", 0.1613, 0.1707, 0], ["Ga", "4a", 0, 0.3443, 0.4941], ["O", "8b", 0.1602, 0.1729, 0.6118], ["N", "4a", 0, 0.3433, 0.1331]], "relaxed_in": "r²SCAN", "starting_structure": "a calculated one from the Alexandria database"}, "values": {"host_band_gap_eV": 2.64, "stable_charges": [1, 0], "transition_levels": [{"charges": "+1/0", "above_valence_band_eV": 2.61, "below_conduction_band_eV": 0.03, "kind": "shallow donor"}]}, "ground_state": {"method": "r²SCAN", "program": "our DFT code", "energy_above_hull_meV_per_atom": 18, "magnetic_order": "none"}, "notes_on_the_results": {"notes": ["VASP then ran HSE06 on two of the defect's structures and on the perfect cell, with the atoms held. Those are the states that were stable in r²SCAN or might become so, and the hybrid hasn't tested any other charge. The valence-band top is the perfect cell's highest level, moved by r²SCAN's step from its k-point to the true top, and the gap of 2.6 eV is HSE06's by our DFT code.", "As the Fermi level rises through the gap, the defect's charge goes from +1 to 0. (+1/0) is shallow: no deeper state of its electron was found, and a hydrogen-like model with a calculated band mass of 0.2 free-electron masses binds it by roughly 0.028 eV. No negative state was found to be stable in the gap.", "Counting from the valence-band top, the study from r²SCAN's energies, in the same gap, has (+1/0) shallow, about 0.028 eV from the conduction-band bottom by a hydrogen-like model.", "At a charge of +1, it has 2 O at 1.70 Å and 2 N at 1.73 Å, where Ga had 2 N at 1.89 Å and 2 O at 1.91 Å.", "In HSE06 some of the charge is in a band at a charge of 0, so that state is left out.", "At a charge of −1 the extra electrons spread widely from each of the search's usual starting structures that settled in PBEsol, whose conduction band lies too low. So four distorted starting structures were relaxed again at a k-point where that band lies 1.26 eV higher. The lowest structure that kept those electrons localised was relaxed in r²SCAN at the usual k-point, and kept them there too.", "These further numbers aren't settled. A state at a charge of 0 isn't counted, since some of the charge is in a band. If it is counted, then by HSE06's own states, at +1 and 0, (+1/0) lies 0.56 eV inside the conduction band. The energy of so spread an electron depends on the cell. At its one k-point, the perfect crystal's lowest empty level lies 0.96 eV above the conduction-band bottom, and the electron gains up to 0.16 eV by exchange with itself.", "A shallow level's depth isn't the hybrid's own, since the model takes its mass and permittivity from the study in r²SCAN. HSE06 often makes so wide a gap too narrow, by a few tenths of an eV or, in the widest, by over 2 eV, so levels may lie further from one edge or both than is given, and one just inside the true gap may be missed."]}, "run_times": {"this_property": ["Our DFT code, r²SCAN single point (12 atoms, 72 k-points): 18 s on 4 vCPUs (AMD EPYC 7R43).", "Our DFT code, HSE06 single point (12 atoms, 64 k-points): 21 s on 16 vCPUs (AMD EPYC).", "Our DFT code, r²SCAN single point with band energies (12 atoms, 126 k-points, bands at 4 k-points): 10 s on 4 vCPUs (Intel Xeon Platinum 8375C).", "Our DFT code, r²SCAN DFPT Γ-point phonons, permittivity and Born charges with their ground state (12 atoms, 5×5×5 k-mesh, further k-points of its own for the field's response): 4.1 min on 4 vCPUs (Intel Xeon Platinum 8488C).", "pydefect, finite-size charge corrections, 12 runs: 2 to 3 s each on 4 vCPUs (AMD EPYC), summing to 29 s.", "Its runs, timed or not, include those on the perfect crystal, and the semilocal search for the defect's structures."]}}